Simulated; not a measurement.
{"formula": "C12H21ClN2O", "space_group": "P-1", "property": "band gap", "method": {"name": "HSE06, without phonons or spin–orbit coupling, but for the values that name the coupling", "program": "dft", "known_error": "In our tests on crystals of molecules or rare-gas atoms, HSE06's gap was 2 to 4.6 eV narrower than our G₀W₀'s and 3.8 narrower than one measured band gap, though 0.3 above one edge of absorption."}, "notes": ["HSE06's band edges were sought on its k-mesh, at points where the ground state's bands lie at or near their edges, and where its own levels pointed to a narrower gap. So a place that symmetry doesn't fix is usually taken from those bands, and is only rough.", "Coordinates of k are in the reciprocal axes of the conventional cell."], "values": {"band_gap_eV": 5.06, "gap_type": "indirect, but nearly direct", "valence_top_at": "zone-boundary point k = (0, 0.5, 0.5)", "conduction_bottom_at": "zone-boundary point k = (0.5, 0.5, 0.5)", "least_direct_gap_eV": 5.08, "least_direct_gap_at": "near k = (0.37, 0.5, 0.59)", "band_gap_with_spin_orbit_eV": 5.06}, "structure": {"cell": {"a": 7.447, "b": 9.267, "c": 10.192, "alpha": 73.95, "beta": 75.15, "gamma": 69.58}, "sites": [["C", "2i", 0.0443, 0.4298, 0.3352], ["C", "2i", 0.0766, 0.8205, 0.3255], ["C", "2i", 0.0942, 0.7377, 0.4622], ["C", "2i", 0.1157, 0.1177, 0.7225], ["C", "2i", 0.191, 0.1498, 0.3818], ["C", "2i", 0.2281, 0.9319, 0.0856], ["C", "2i", 0.238, 0.455, 0.26], ["C", "2i", 0.2436, 0.8442, 0.2317], ["C", "2i", 0.2753, 0.681, 0.504], ["C", "2i", 0.388, 0.1669, 0.306], ["C", "2i", 0.4238, 0.7848, 0.2745], ["C", "2i", 0.4395, 0.704, 0.4098], ["H", "2i", 0.0334, 0.576, 0.7408], ["H", "2i", 0.043, 0.4696, 0.6172], ["H", "2i", 0.1049, 0.1553, 0.8178], ["H", "2i", 0.0707, 0.3194, 0.0165], ["H", "2i", 0.1132, 0.1358, 0.3096], ["H", "2i", 0.1638, -0.0113, 0.7471], ["H", "2i", 0.1159, 0.0459, 0.0825], ["H", "2i", 0.1884, 0.8664, 0.0287], ["H", "2i", 0.2115, 0.0429, 0.4628], ["H", "2i", 0.2271, 0.1587, 0.6438], ["H", "2i", 0.2137, 0.4153, 0.9339], ["H", "2i", 0.2191, 0.5571, 0.1744], ["H", "2i", 0.2876, 0.6207, 0.6102], ["H", "2i", 0.3169, 0.4696, 0.3298], ["H", "2i", 0.3012, 0.3082, 0.1201], ["H", "2i", 0.3661, 0.952, 0.0298], ["H", "2i", 0.4197, 0.3418, 0.5578], ["H", "2i", 0.4725, 0.1725, 0.3767], ["H", "2i", 0.4704, 0.0696, 0.2535], ["H", "2i", 0.4475, 0.1997, 0.7999], ["H", "2i", 0.4992, 0.3306, 0.155], ["O", "2i", 0.2093, 0.3093, 0.9833], ["N", "2i", 0.0764, 0.2868, 0.4436], ["N", "2i", 0.3625, 0.3156, 0.1994], ["Cl", "2i", 0.2256, 0.6522, 0.8863]], "relaxed_in": "r²SCAN+rVV10", "starting_structure": "a measured one from the Crystallography Open Database"}, "ground_state": {"method": "r²SCAN+rVV10", "program": "dft", "energy_above_hull_meV_per_atom": 113, "band_gap_eV": 4.15, "magnetic_order": "none"}, "notes_on_the_results": {"notes": ["Spin–orbit coupling doesn't change the gap in r²SCAN on this structure, and so is taken not to change HSE06's."]}, "run_times": {"this_property": ["HSE06 single point with band energies (74 atoms, 12 k-points, bands at 7 k-points): 27 s on 32 vCPUs (AMD EPYC).", "r²SCAN single point, 2 runs (74 atoms): 13 s (18 k-points) and 17 s (72 k-points) on 16 vCPUs.", "r²SCAN single point with band energies, 3 runs (74 atoms, 18 k-points): from 11 s (bands at 15 k-points) to 35 s (bands at 68 k-points) on 16 vCPUs, summing to 65 s.", "r²SCAN+SOC single point with band energies (74 atoms, 18 k-points, with a search for the band edges over many further k-points): 26 s on 16 vCPUs (AMD EPYC).", "Together these used 47 vCPU-minutes.", "Of these, the runs added for a study of the band edges with spin–orbit coupling (methods run: r²SCAN, r²SCAN+SOC) used 32 vCPU-minutes.", "A calculation may also rest on runs that weren't added for it."]}}